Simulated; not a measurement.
{"formula": "AgInTe2", "space_group": "I-42d", "property": "the gap and the moments in a hybrid functional", "method": {"name": "a hybrid functional, starting from the crystal as relaxed in r²SCAN+rVV10", "program": "dft", "settings": {"hybrid": "B3LYP"}, "run_in": "B3LYP", "as_run": ["The DFT code calculated the crystal as relaxed in r²SCAN+rVV10, with no atom moved, in B3LYP, which has 20% exact exchange at every range, with parameters fitted to molecules."], "in_general": "Bands and any moments are made self-consistent in the hybrid from the ground state's magnetic order, with atoms held and without spin–orbit coupling. The less a crystal screens, the more exact exchange it needs. In our tests against 125 nonmagnetic solids' measured gaps, HSE06 was mostly nearer where PBE0 gave under 5 eV, which averaged 0.5 too wide. PBE0 was nearer above. Beyond 6.5 eV both fell short. The DFT code gives the levels and the moments, and our own scripts find the band edges among them.", "caveats": ["Spin–orbit coupling, which is left out, may narrow this gap. In our tests on 257 tellurides, pooled over methods from PBE and r²SCAN to hybrids and G₀W₀, it took 0.2 eV off the gap in the median, and up to 0.6."]}, "notes": ["The DFT code calculated the crystal as relaxed in r²SCAN+rVV10, with no atom moved, in B3LYP, which has 20% exact exchange at every range, with parameters fitted to molecules."], "structure": {"cell": {"a": 6.481, "c": 12.74}, "sites": [["Ag", "4a", 0, 0, 0], ["In", "4b", 0, 0, 0.5], ["Te", "8d", 0.2459, 0.25, 0.125]], "relaxed_in": "r²SCAN+rVV10", "starting_structure": "a measured one from the Crystallography Open Database"}, "values": {"band_gap_by_B3LYP_in_eV": 1.18}, "notes_on_the_results": {"notes": ["Band gap (B3LYP): 1.18 eV, direct, at Γ. Spin–orbit coupling, which is left out, may narrow this gap. In our tests on 257 tellurides, pooled over methods from PBE and r²SCAN to hybrids and G₀W₀, it took 0.2 eV off the gap in the median, and up to 0.6. r²SCAN+rVV10's own gap is 0.56 eV, and direct."]}, "run_times": {"this_calculation": ["B3LYP single point (8 atoms, 75 k-points): 49 s on 16 vCPUs (AMD EPYC)."]}}